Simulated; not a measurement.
{"formula": "Sm3AuO6", "space_group": "P-1", "property": "Seebeck coefficient against doping and temperature", "of": {"carriers": "holes"}, "method": {"name": "Boltzmann equation at a constant relaxation time, on HSE06's bands without spin–orbit coupling, as our own script fitted them to its levels and r²SCAN's", "program": "Our DFT code and BoltzTraP2 26.3.1", "known_error": "In our only tests with gaps over 1 eV in r²SCAN, on three oxides and TiCoSb, whose gaps reach 2.2 eV, it fell short of all 14 measured coefficients, typically by a third. Those tests were with spin–orbit coupling."}, "notes": ["BoltzTraP2 interpolated the bands from 357 k-points that symmetry leaves distinct, and misses further points near the edges by about 1 meV.", "Each mass is that of one parabolic band with as many holes and the same conductivity or Seebeck coefficient.", "The values without an axis are for grains of all orientations side by side. In so low a symmetry the axes are the conductivity's principal ones, which are found anew at each doping and temperature.", "While one sign of carrier conducts, the coefficient depends on how the relaxation time changes with energy, and not on its length. The second set of values has scattering in proportion to the density of states, which in doped crystals missed measurements by more, nearly always falling short, and sometimes had the wrong sign.", "Doping only moves the Fermi level in the static crystal's bands, which is crude at 10²¹ per cm³. Phonon drag and polarons are left out, and whether the crystal can be so doped or so heated isn't calculated.", "The remaining notes are on the crystal's structure and ground state.", "Sm is calculated as trivalent, with its 4f electrons held in the core, so their moment and levels are left out. Its PAW file is pslibrary's, regenerated with an added f projector that was set by agreement with VASP.", "Sm's empty 4f level may really lie below the conduction band, and narrow the gap.", "The gap in r²SCAN is usually too narrow, unless a real 4f level lies inside it.", "The ground state's values with spin–orbit coupling are our DFT code's without it, plus the changes that VASP finds in r²SCAN, since our DFT code can't add it with our PAW files that hold 4f electrons in the core."], "caution": "Some of these results are doubtful; see the notes after them.", "values": {"net_doping_per_cm3": [1e+18, 1e+19, 1e+20, 1e+21], "seebeck_coefficient_microvolt_per_K": {"300 K": [645, 447, 256, 105], "600 K": [753, 555, 359, 178], "900 K": [811, 613, 415, 224]}, "seebeck_coefficient_with_scattering_by_density_of_states_microvolt_per_K": {"300 K": [564, 367, 182, 43], "600 K": [670, 472, 276, 98], "900 K": [733, 534, 337, 148]}, "seebeck_coefficient_by_axis_microvolt_per_K": {"best conducting": {"300 K": [642, 445, 254, 104], "600 K": [746, 548, 351, 168], "900 K": [800, 601, 404, 212]}, "second": {"300 K": [653, 455, 265, 118], "600 K": [769, 571, 374, 192], "900 K": [823, 624, 427, 233]}, "third": {"300 K": [635, 437, 242, 77], "600 K": [735, 537, 341, 166], "900 K": [814, 616, 419, 234]}}, "conductivity_over_relaxation_time_1e18_per_ohm_m_s": {"300 K": [0.014, 0.14, 1.4, 12], "600 K": [0.011, 0.11, 1.1, 9.5], "900 K": [0.008, 0.08, 0.79, 7.3]}, "conductivity_over_relaxation_time_by_axis_1e18_per_ohm_m_s": {"best conducting": {"300 K": [0.02, 0.2, 2.0, 17], "600 K": [0.015, 0.15, 1.5, 13], "900 K": [0.011, 0.11, 1.1, 9.5]}, "second": {"300 K": [0.015, 0.15, 1.5, 14], "600 K": [0.013, 0.13, 1.3, 12], "900 K": [0.01, 0.1, 1.0, 9.3]}, "third": {"300 K": [0.0069, 0.069, 0.68, 4.8], "600 K": [0.0047, 0.047, 0.46, 3.7], "900 K": [0.0033, 0.033, 0.33, 2.9]}}, "fermi_level_below_the_valence_band_top_eV": {"300 K": [-0.12, -0.06, 0.0, 0.1], "600 K": [-0.32, -0.2, -0.08, 0.06], "900 K": [-0.55, -0.37, -0.19, 0.0]}, "conductivity_mass_in_electron_masses": {"300 K": [2.0, 2.0, 2.1, 2.4], "600 K": [2.6, 2.6, 2.6, 3.0], "900 K": [3.5, 3.5, 3.6, 3.9]}, "seebeck_mass_in_electron_masses": {"300 K": [3.2, 3.2, 3.3, 3.8], "600 K": [3.7, 3.7, 3.8, 3.9], "900 K": [3.9, 3.9, 3.9, 3.9]}, "highest_power_factor_over_relaxation_time_1e10_W_per_m_K2_s": {"300 K": 13, "600 K": 30, "900 K": 36}, "doping_at_that_power_factor_per_cm3": {"300 K": 9e+20, "600 K": 1e+21, "900 K": 1e+21}, "seebeck_coefficient_at_that_power_factor_microvolt_per_K": {"300 K": 109, "600 K": 178, "900 K": 224}, "gap_of_these_bands_eV": 3.48}, "structure": {"cell": {"a": 3.727, "b": 5.629, "c": 7.073, "alpha": 90.74, "beta": 103.02, "gamma": 91.11}, "sites": [["Sm", "1a", 0, 0, 0], ["Sm", "2i", 0.3896, 0.471, 0.7335], ["Au", "1b", 0, 0, 0.5], ["O", "2i", 0.1293, 0.7923, 0.2954], ["O", "2i", 0.1555, 0.3003, 0.3835], ["O", "2i", 0.4834, 0.7443, 0.9792]], "relaxed_in": "r²SCAN", "starting_structure": "a measured one from the Crystallography Open Database"}, "ground_state": {"method": "r²SCAN", "program": "our DFT code", "energy_above_hull_meV_per_atom": 0, "magnetic_order_without_4f_moments": "none"}, "notes_on_the_results": {"notes": ["The bands are r²SCAN's, corrected by a fit to HSE06's own levels at 70 k-points. Near the edges the fit misses a point that is left out of it by about 8 meV, on average.", "The bands have a gap of 3.48 eV, against a gap of 2.25 eV in r²SCAN. The 4f electrons of Sm are held in the core. That leaves out their moments, which would scatter the carriers, and their levels, which may lie in the gap and trap them.", "Within 0.3 eV of their top, the valence bands have maxima at the zone-boundary point k = (0, 0.5, −0.5) (one valley), at the zone-boundary point k = (−0.5, 0.5, 0.5) (one valley, 0.02 eV lower), at a point near k = (0.44, −0.06, 0.23) (2 valleys, 0.16 eV lower), at the zone-boundary point k = (0, 0, 0.5) (one valley, 0.19 eV lower) and further off at other points. Here k is in the reciprocal axes of the conventional cell. Valleys with a barrier of under 15 meV between them count as one.", "These bands leave out spin–orbit coupling, which our DFT code can't give with the PAW files that we made to hold 4f in the core. It would change the coefficient wherever it splits or moves a band's edge. In VASP's r²SCAN, the bands have a gap of 2.19 eV with it, and a gap of 2.23 eV without.", "The highest power factor is sought among the dopings of 10¹⁷ to 10²¹ per cm³ that give the coefficient the carriers' own sign, and leave the Fermi level within 0.5 eV of the gap. At 600 and 900 K it is still rising at one of those limits."]}, "run_times": {"this_property": ["Our DFT code, r²SCAN single point with band energies, 2 runs (10 atoms, 72 k-points): 9 s (bands at 279 k-points) and 16 s (bands at 146 k-points) on 16 vCPUs (Intel Xeon).", "Our DFT code, r²SCAN single point with band energies, 2 runs (10 atoms, 72 k-points): 11 s (bands at 35 k-points) and 12 s (bands at 22 k-points) on 4 vCPUs (Intel Xeon).", "Gaussian-process model of a hybrid's correction to the bands, 3 runs: 2 s each on 4 vCPUs (Intel Xeon), summing to 6 s.", "Our DFT code, HSE06 single point with band energies, 2 runs (10 atoms, 40 k-points, light settings): 2.5 min (bands at 28 k-points) and 3.0 min (bands at 20 k-points) on 16 vCPUs (Intel Xeon).", "BoltzTraP2, band interpolation and Boltzmann transport (10 atoms, 9 bands, 357 irreducible k-points): 5 s on 4 vCPUs (Intel Xeon).", "BoltzTraP2, band interpolation and search for valleys (10 atoms, 9 bands, 357 irreducible k-points): 2 s on 4 vCPUs (Intel Xeon).", "Together these used 96 vCPU-minutes."]}}